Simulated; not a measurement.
{"material": "amorphous HfSiO₄", "defect": "Zr in place of Si", "method": "These results are calculated by density functional theory, in the hybrid HSE06 unless a key names another functional. The film is modelled by 6 periodic cells, with no surface, which were chosen from 8 for a low energy, a wide gap and few dangling bonds. First the learned potential PET-MAD-S 1.6 quenched them from the melt at about 70 K/ps, with springs to keep hot anions from pairing. r²SCAN then aged each by keeping whichever of over 100 local disturbances lowered it, and r²SCAN+rVV10 relaxed it to zero stress. Plain r²SCAN then relaxed its atoms once more. Each site is a random Si atom of a cell. The film only relaxes about the defect, and isn't melted or annealed with it, so an impurity that was there during growth may be bonded otherwise. Our plane-wave PAW DFT code relaxed each charge at fixed volume and spin, first in r²SCAN (500 eV) from distorted starts and from the neighbouring charges' structures, and then in HSE06 (450 eV) from the best of those, at Γ. Spin–orbit coupling and zero-point motion are left out. Charged cells have Kumagai and Oba's correction, and vertical levels that of Gake et al., both in our own code, with the film's dielectric constants from perturbation theory in r²SCAN, at Γ in one to three of its cells.", "known_error": "In our tests, mostly on vacancies, H and main-group guests in oxides and nitrides, a site's thermodynamic level in HSE06 moved by 0.05 eV in VASP at the same structures (root mean square), by 0.2 in a cell four times as large, and by 0.2 with 60% more starts, which moved a mean of six sites by 0.1. Most hardly moved, and a few by 1 eV or more. Those starts moved HSE06's vertical levels by 0.4 eV, and formation energies in both HSE06 and r²SCAN by 0.2, apart from two sites in Si₃N₄. Where we compared them, HSE06's gaps of such cells lay from about 1.5 eV under measured ones (SiO₂ and AlN) to about 1 over (Nb₂O₅), so whether a level near an edge is in a real film's gap isn't settled.", "check_against_measurements": "In HSE06, eleven vertical levels in amorphous oxides were 0.9 eV from measured absorption, photoemission and detrapping energies (root mean square), which misses our bar of 0.6, though an absorption also has the attraction that these leave out. The error in a change was 1.2 eV, against 2.1 for predicting none. HSE06's thermodynamic levels in two silicate glasses failed against redox potentials in melts: under 80% of pairs were in order, and changes were worse than predicting none. A melt compensates each charge and these cells don't, and the errors follow the defect's charge, by about 1 eV for each unit.", "definitions": "A level is the Fermi level at which two relaxed charges are equal in energy, whatever barrier lies between them. A vertical level keeps the atoms of its first charge, and has no attraction between electron and hole. Each method's edges are its own highest filled and lowest empty levels of the same cell with nothing added. They can be tail states, and they and the film's own traps can lie on the miscoordinated atoms that a fast quench leaves. U is the level at which a charge gains an electron less that at which it loses one. It is given only at sites where every carrier is on or beside the defect, and the spin on the Zr changes in both steps with no bond between anions made or broken, so its mean needn't be the difference of the mean levels. A carrier counts as spread if under about half of it lies in a sphere of 15 atoms' volume. So small a cell can't hold a shallow, hydrogen-like state. A state with no unpaired electron is spin-restricted. Each method has its own state of each charge, which is the lowest that it found, except that one with a spread carrier has to be 0.7 eV lower to count, and one with a carrier trapped elsewhere 0.5 eV. Charges that weren't tried can be lower, as the film itself can trap further carriers. A bond is any contact within 0.45 Å of the covalent radii's sum that no third atom bridges at over 80°. Formation energies have the Fermi level at the method's own valence edge, and exchange atoms with ω-Zr and Si. They leave out what the glass itself gained, where undoing the defect shows a gain. If the Zr held all the change, its formal valence would be the charge plus 4. An atom's spin or share is that in its Voronoi cell.", "charges_tried": ["+1", "0", "−1"], "site": "3 of 6", "place_angstrom": [3.33, 9.64, 9.08], "bonds_of_the_Si_that_was_there_in_r2scan": "O at 1.59, O at 1.62, O at 1.64, O at 1.68 Å", "the_host_cells_atoms_by_number_of_bonds_in_r2scan": {"Hf": {"5": 3, "6": 9, "7": 6}, "O": {"2": 35, "3": 35, "4": 2}, "Si": {"4": 18}}, "structure_before_relaxing_made_from_the_r2scan_host": {"lattice_angstrom": [[11.518, -0.113, 0.34], [-0.113, 11.461, 0.199], [0.34, 0.199, 11.289]], "positions_angstrom": {"Hf1": [7.66, 9.2, 2.18], "Hf2": [6.88, 6.23, 3.73], "Hf3": [9.66, 10.24, 7.6], "Hf4": [7.88, 3.55, 4.8], "Hf5": [10.28, 5.76, 9.98], "Hf6": [1.87, 8.16, 2.47], "Hf7": [10.61, 1.58, 5.61], "Hf8": [9.3, 8.92, 10.45], "Hf9": [7.27, 6.75, 11.38], "Hf10": [7.3, 0.22, 5.04], "Hf11": [2.53, 3.62, 5.85], "Hf12": [1.2, 1.51, 1.29], "Hf13": [2.42, 6.29, 8.42], "Hf14": [11.29, 7.45, 7.28], "Hf15": [5.84, 5.38, 6.86], "Hf16": [1.48, 0.86, 7.5], "Hf17": [9.59, 0.59, 2.69], "Hf18": [4.98, 1.98, 6.75], "O19": [6.54, 9.59, 6.0], "O20": [5.34, 0.03, 6.17], "O21": [5.98, 5.49, 8.83], "O22": [7.21, 1.67, 10.68], "O23": [5.86, 9.75, 2.57], "O24": [10.62, 7.07, 11.47], "O25": [10.53, 7.1, 2.91], "O26": [0.44, 6.56, 8.76], "O27": [6.72, 6.99, 5.91], "O28": [11.37, 9.42, 6.47], "O29": [9.76, 3.47, 5.84], "O30": [6.53, 2.09, 5.36], "O31": [7.47, 4.14, 2.76], "O32": [2.27, 10.68, 8.38], "O33": [4.5, 3.94, 6.6], "O34": [4.78, 9.69, 8.24], "O35": [9.92, 5.5, 7.9], "O36": [4.1, 11.14, 3.84], "O37": [10.92, 6.75, 5.5], "O38": [9.6, 9.0, 1.24], "O39": [0.94, 3.48, 1.36], "O40": [8.79, 10.44, 9.35], "O41": [4.07, 6.64, 6.83], "O42": [8.59, 7.06, 9.86], "O43": [3.47, 5.2, 9.66], "O44": [3.64, 10.18, 10.57], "O45": [4.86, 0.98, 9.79], "O46": [3.94, 9.11, 5.83], "O47": [4.98, 6.28, 3.23], "O48": [0.95, 9.36, 3.75], "O49": [2.9, 8.11, 9.14], "O50": [2.88, 7.24, 4.4], "O51": [5.47, 6.03, 11.29], "O52": [6.28, 4.71, 4.91], "O53": [9.72, 2.86, 8.24], "O54": [4.51, 0.02, 1.01], "O55": [0.67, 8.42, 0.95], "O56": [7.76, 8.18, 4.07], "O57": [0.88, 2.35, 5.79], "O58": [3.36, 9.27, 2.07], "O59": [7.47, 6.99, 1.95], "O60": [11.11, 0.34, 1.5], "O61": [1.78, 7.71, 6.72], "O62": [3.01, 4.6, 4.2], "O63": [3.63, 1.87, 4.95], "O64": [3.06, 2.02, 7.4], "O65": [8.87, 5.54, 4.36], "O66": [5.37, 3.51, 10.48], "O67": [1.83, 4.95, 7.04], "O68": [8.08, 4.77, 0.2], "O69": [8.18, 10.69, 3.71], "O70": [2.5, 6.3, 2.16], "O71": [0.56, 1.94, 8.87], "O72": [9.82, 1.42, 10.4], "O73": [8.67, 0.18, 6.36], "O74": [10.49, 8.63, 8.75], "O75": [10.81, 3.91, 10.33], "O76": [2.63, 1.03, 11.13], "O77": [8.84, 8.62, 6.59], "O78": [10.95, 2.26, 3.45], "O79": [10.83, 11.32, 4.65], "O80": [7.52, 8.84, 11.43], "O81": [8.19, 11.25, 1.25], "O82": [11.07, 0.33, 7.19], "O83": [8.67, 1.66, 4.22], "O84": [1.79, 11.28, 5.4], "O85": [9.98, 4.26, 1.9], "O86": [8.54, 2.22, 1.32], "O87": [6.26, 2.34, 8.23], "O88": [11.47, 4.84, 3.86], "O89": [7.74, 4.32, 6.9], "O90": [2.12, 1.01, 2.9], "Si91": [3.19, 7.68, 5.93], "Si92": [7.57, 8.34, 5.68], "Si93": [10.4, 6.05, 4.17], "Si94": [11.27, 3.71, 2.73], "Si95": [9.3, 4.13, 7.3], "Si96": [10.69, 7.78, 1.45], "Si97": [8.47, 3.89, 1.51], "Si98": [5.95, 2.17, 9.79], "Si99": [4.42, 10.41, 2.42], "Si100": [5.05, 9.92, 6.68], "Si101": [5.02, 5.05, 10.07], "Si102": [3.41, 5.94, 3.43], "Si103": [0.46, 10.37, 4.87], "Si104": [4.0, 0.22, 10.91], "Si105": [8.57, 1.3, 11.39], "Si106": [2.99, 0.63, 4.18], "Si107": [10.66, 2.5, 9.55], "Zr108": [3.33, 9.64, 9.08]}}, "gap_in_hse06_ev": 6.04, "gap_in_r2scan_ev": 4.88, "levels": [{"charges": "+1/0", "above_valence_edge_in_hse06_ev": 0.49, "below_conduction_edge_in_hse06_ev": 5.55, "above_valence_edge_in_r2scan_ev": -0.06, "notes_on_hse06": ["Here the spin changes on the atoms beside the Zr, and hardly on the Zr itself."]}, {"charges": "0/−1", "above_valence_edge_in_hse06_ev": 5.4, "below_conduction_edge_in_hse06_ev": 0.63, "above_valence_edge_in_r2scan_ev": 4.5, "notes_on_hse06": ["Here a carrier lies mainly on the film's atoms beyond the defect's first neighbours at charge −1, in a trap that the film has anyway or that the defect made."]}], "vertical_levels": [{"from_charge": "+1", "to_charge": "0", "above_valence_edge_in_hse06_ev": 2.13, "below_conduction_edge_in_hse06_ev": 3.91}], "states_in_hse06": [{"charge": "+1", "unpaired_electrons": 1, "carriers": "on or beside the defect", "lowest_of_the_charges_tried_at_fermi_levels": "below 0.49 eV", "formation_energy_in_r2scan_ev": -0.82, "correction_included_in_hse06_ev": 0.35, "bonds_of_the_added_Zr": "O at 1.89, O at 1.90, O at 2.00, O at 2.05 Å", "atoms_with_most_spin": [{"atom": "O49", "spin": 0.84, "from_the_added_atom_angstrom": 2.1, "bonds": "Zr at 2.05, Hf at 2.17 Å"}, {"atom": "O26", "spin": 0.12, "from_the_added_atom_angstrom": 4.1, "bonds": "Hf at 2.04, Hf at 2.05, Hf at 2.17 Å"}], "other_minima": [{"uncorrected_energy_over_this_in_hse06_ev": 0.46, "unpaired_electrons": 1}], "unpaired_electrons_tried_in_either_method": [1], "starts": {"HSE06": 3, "r²SCAN": 9}, "largest_force_ev_per_angstrom": 0.023, "relaxed_positions_of_atoms_that_moved_over_0.15_angstrom": {"Hf11": [2.58, 3.54, 5.69], "Hf13": [2.37, 5.97, 8.25], "Hf16": [1.36, 1.04, 7.47], "O32": [1.84, 10.74, 8.41], "O34": [4.83, 9.45, 8.17], "O43": [3.5, 5.05, 9.54], "O44": [3.55, 10.31, 10.85], "O49": [2.49, 7.64, 9.63], "O53": [9.58, 3.0, 8.38], "O54": [4.55, 0.14, 1.15], "O61": [1.84, 7.74, 6.88], "O67": [1.69, 4.78, 6.9], "O71": [0.52, 2.16, 8.81], "O76": [2.7, 1.25, 11.21], "Si104": [4.02, 0.37, 11.07], "Zr108": [3.1, 9.55, 9.18]}}, {"charge": "0", "unpaired_electrons": 0, "lowest_of_the_charges_tried_at_fermi_levels": "above 0.49 eV and below 5.40 eV", "formation_energy_in_r2scan_ev": -0.88, "bonds_of_the_added_Zr": "O at 1.88, O at 1.93, O at 1.96, O at 2.04 Å", "unpaired_electrons_tried_in_either_method": [0], "starts": {"HSE06": 1, "r²SCAN": 8}, "largest_force_ev_per_angstrom": 0.029, "relaxed_positions_of_atoms_that_moved_over_0.15_angstrom": {"Hf13": [2.41, 6.11, 8.42], "O19": [6.55, 9.59, 5.8], "O32": [1.95, 10.75, 8.37], "O34": [5.07, 9.55, 8.2], "O43": [3.48, 4.98, 9.6], "O44": [3.44, 10.35, 10.98], "O45": [4.91, 0.88, 9.9], "O49": [2.86, 7.79, 9.4], "O53": [9.6, 2.95, 8.37], "O54": [4.53, 0.17, 1.2], "O71": [0.53, 2.1, 8.82], "O76": [2.75, 1.38, 11.24], "Si104": [4.0, 0.39, 11.13]}}, {"charge": "−1", "unpaired_electrons": 1, "carriers": "some trapped elsewhere in the film", "lowest_of_the_charges_tried_at_fermi_levels": "above 5.40 eV", "formation_energy_in_r2scan_ev": 3.62, "correction_included_in_hse06_ev": 0.01, "bonds_of_the_added_Zr": "O at 1.88, O at 1.93, O at 1.95, O at 2.04 Å", "atoms_with_most_spin": [{"atom": "Hf17", "spin": 0.41, "from_the_added_atom_angstrom": 7.3, "bonds": "O at 1.95, O at 2.10, O at 2.18, O at 2.27, O at 2.29, O at 2.49, O at 2.56 Å"}, {"atom": "Hf1", "spin": 0.21, "from_the_added_atom_angstrom": 6.3, "bonds": "O at 1.95, O at 2.16, O at 2.18, O at 2.19, O at 2.25, O at 2.28, O at 2.31 Å"}], "other_minima": [{"uncorrected_energy_over_this_in_hse06_ev": 0.45, "unpaired_electrons": 1}, {"uncorrected_energy_over_this_in_hse06_ev": 0.63, "unpaired_electrons": 1, "carriers": "on or beside the defect"}], "unpaired_electrons_tried_in_either_method": [1], "starts": {"HSE06": 3, "r²SCAN": 9}, "largest_force_ev_per_angstrom": 0.024, "relaxed_positions_of_atoms_that_moved_over_0.15_angstrom": {"Hf8": [9.13, 8.98, 10.35], "Hf12": [1.17, 1.63, 1.41], "Hf13": [2.42, 6.12, 8.43], "Hf17": [9.59, 0.4, 2.67], "O22": [7.24, 1.5, 10.59], "O23": [5.85, 9.61, 2.45], "O24": [10.9, 6.61, 11.68], "O32": [2.02, 10.74, 8.32], "O34": [5.1, 9.56, 8.25], "O36": [4.21, 11.11, 3.95], "O38": [9.59, 8.73, 0.97], "O40": [8.69, 10.49, 9.23], "O42": [8.68, 7.0, 9.99], "O43": [3.51, 4.98, 9.6], "O44": [3.39, 10.37, 11.01], "O49": [2.88, 7.79, 9.41], "O53": [9.63, 2.93, 8.35], "O54": [4.58, 0.15, 1.18], "O58": [3.31, 9.37, 2.21], "O69": [7.79, 10.85, 3.62], "O76": [2.76, 1.42, 11.28], "O78": [11.15, 2.25, 3.54], "O81": [8.26, 11.1, 1.11], "O85": [9.9, 4.07, 2.04], "O86": [8.41, 2.11, 1.3], "Si96": [10.72, 7.63, 1.41], "Si104": [3.98, 0.4, 11.15], "Zr108": [3.32, 9.61, 9.24]}}]}